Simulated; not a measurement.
{"formula": "Ba3Sn2N2", "space_group": "P2_1/m", "property": "Mössbauer parameters", "of": {"nucleus": "119Sn"}, "method": {"name": "r²SCAN+rVV10", "program": "dft", "known_error": "In our tests its isomer shifts missed 27 measured ones by 0.12 mm/s on average, and its splittings were typically a quarter off, and too large for tin(II)."}, "notes": ["The parameters are for atoms at rest. Velocities are for the γ ray of 23.87 keV. The splitting has the sign of eQVzz, for the excited level's tabulated quadrupole moment Q of −132 mb (Stone, IAEA, INDC(NDS)-0833, 2021). A site's number counts its element's sites in the structure's order.", "The isomer shift is against CaSnO₃ or SnO₂, from the density at the nucleus by a straight line that is fitted to the measured shifts of 27 sites. How well it ranks similar crystals hasn't been tested.", "Spin–orbit coupling is left out, which can move the gradients at and beside Sn. In our tests it moved some heavy elements' by next to nothing, and Bi's in Bi₂Se₃ by over half.", "Where the asymmetry is near 1, the signs and Vzz's axis say little."], "values": {"sites": {"Sn1": {"isomer_shift_mm_per_s": 1.93, "quadrupole_splitting_mm_per_s": -1.72, "Vzz_1e21_V_per_m2": 18.7, "asymmetry": 0.83, "Vzz_axis": "along b"}, "Sn2": {"isomer_shift_mm_per_s": 2.1, "quadrupole_splitting_mm_per_s": -0.82, "Vzz_1e21_V_per_m2": 9.42, "asymmetry": 0.58, "Vzz_axis": "at 90° to its shortest bond (to Sn)"}}, "mean_isomer_shift_mm_per_s": 2.02}, "structure": {"cell": {"a": 9.908, "b": 4.18, "c": 10.455, "beta": 112.44}, "sites": [["Ba", "2e", 0.02, 0.25, 0.1677], ["Ba", "2e", 0.633, 0.25, 0.8607], ["Ba", "2e", 0.8267, 0.25, 0.4466], ["Sn", "2e", 0.261, 0.25, 0.8468], ["Sn", "2e", 0.4077, 0.25, 0.4372], ["N", "2e", 0.0671, 0.25, 0.6699], ["N", "2e", 0.1774, 0.25, 0.005]], "relaxed_in": "r²SCAN+rVV10", "starting_structure": "a calculated one from the Open Quantum Materials Database"}, "ground_state": {"method": "r²SCAN+rVV10", "program": "dft", "energy_above_hull_meV_per_atom": 72, "magnetic_order": "none"}, "notes_on_the_results": {"notes": ["By Löwdin's projections, Sn1's valence shell holds 1.28 s and 2.26 p electrons, of which the p orbital along the axis of Vzz holds 0.78 electrons, and the two across it 0.74 each on average; Sn2's valence shell holds 1.39 s and 2.85 p electrons, of which the p orbital along the axis of Vzz holds 0.96 electrons, and the two across it 0.95 each on average. These counts move charge from anions to cations, so they compare only between sites with like neighbours, and to about 0.03 electron. In our tests an imbalance of under 0.2 electron followed the gradient poorly. In a few test crystals an s electron was worth about +3.6 mm/s of shift, and a p electron −0.4."]}, "run_times": {"this_property": ["r²SCAN+rVV10 single point with electric field gradients, 2 runs (14 atoms): 15 s (240 k-points) and 27 s (480 k-points) on 16 vCPUs (Intel Xeon).", "r²SCAN+rVV10 single point (14 atoms, 240 k-points): 32 s on 16 vCPUs (Intel Xeon).", "Together these used 20 vCPU-minutes."]}}